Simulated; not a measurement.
{"formula": "GaGeSbSe", "space_group": "P3m1", "property": "dielectric response", "method": {"name": "r²SCAN perturbation theory for the field, and r²SCAN+rVV10 finite displacements for the vibrations, at 0 K", "program": "dft", "known_error": "In our tests against measurements, in r²SCAN, electronic permittivities of main-group and closed-shell compounds were typically 4% too high (65 crystals), and static ones under 20 were 4% off (85, mostly measured at room temperature)."}, "notes": ["In our tests on crystals that have gaps under 1.5 eV and no Pb or Bi, the electronic permittivity was up to 40% off.", "The indices and the reflectance, at normal incidence, hold well below the gap and above the vibrations, and the polarisability is by Clausius and Mossotti's relation. A single permittivity is a mean over directions, and the single index and the reflectance follow from the mean electronic permittivity. The principal indices are listed lowest first, and the birefringence is their spread.", "Tensors have x along a and y in the plane of a and b, and a Born tensor is that of the atom at its site's listed position, with a row for each direction of the field.", "The listed frequencies are harmonic, at Γ and transverse, with each degenerate set given once. Stability away from Γ wasn't calculated.", "The static permittivity is for a cell that keeps its shape, so it leaves out any part from a piezoelectric strain.", "The values leave out spin–orbit coupling."], "caution": "Some of these results are doubtful; see the notes after them.", "values": {"static_permittivity": 12.4, "electronic_permittivity": 10.7, "ionic_permittivity": 1.68, "refractive_index": 3.27, "principal_refractive_indices": [3.053, 3.374, 3.374], "birefringence": 0.321, "reflectance_below_the_gap": 0.283, "electronic_polarisability_Å3_per_formula_unit": 19.9, "static_permittivity_tensor": [[13.8, 0, 0], [0, 13.8, 0], [0, 0, 9.53]], "electronic_permittivity_tensor": [[11.4, 0, 0], [0, 11.4, 0], [0, 0, 9.32]], "born_charges_e": [{"site": "Ga", "mean": 2.04, "tensor": [[2.58, 0, 0], [0, 2.58, 0], [0, 0, 0.96]]}, {"site": "Ge", "mean": 0.29, "tensor": [[0.46, 0, 0], [0, 0.46, 0], [0, 0, -0.04]]}, {"site": "Sb", "mean": -0.22, "tensor": [[-0.29, 0, 0], [0, -0.29, 0], [0, 0, -0.07]]}, {"site": "Se", "mean": -2.11, "tensor": [[-2.74, 0, 0], [0, -2.74, 0], [0, 0, -0.85]]}], "infrared_active_frequencies_cm-1": [52, 119, 189, 219, 228, 296], "permittivity_that_each_adds": [0.01, 0.01, 1.56, 0.04, 0.05, 0.01], "other_optical_frequencies_cm-1": [], "highest_polar_longitudinal_frequency_cm-1": 297}, "structure": {"cell": {"a": 3.956, "c": 8.052}, "sites": [["Ga", "1a", 0, 0, 0], ["Ge", "1a", 0, 0, 0.3001], ["Sb", "1b", "1/3", "2/3", 0.4577], ["Se", "1c", "2/3", "1/3", 0.8701]], "relaxed_in": "r²SCAN+rVV10", "starting_structure": "a calculated one from the Alexandria database"}, "ground_state": {"method": "r²SCAN+rVV10", "program": "dft", "energy_above_hull_meV_per_atom": 73, "magnetic_order": "none"}, "notes_on_the_results": {"notes": ["The least direct gap is only 0.55 eV in r²SCAN+rVV10, whose gaps are usually too narrow, so the electronic permittivity and the figures that grow with it may be too large. In our tests r²SCAN's ε∞ was 7% above measurement in GaAs, but 29% in Cu₂O, whose band edge has d states.", "Of the 1.68 that the ions add to the mean permittivity, 1.56 comes from the vibration at 189 cm⁻¹ (kinetic energy 51% Ga and 48% Se). The polar vibrations' mean frequency, weighted by what each adds and taken over inverse squares, is 191 cm⁻¹. That leaves out those under 189 cm⁻¹, which together add only 0.02.", "The lowest optical vibration's kinetic energy is 28% Se, 28% Ga, 28% Sb and 15% Ge, and the highest one's 56% Ge and 34% Ga.", "The remaining notes are on the crystal's structure and ground state.", "In r²SCAN+rVV10, a gap as narrow as this crystal's is often half the real one, or less."]}, "run_times": {"this_property": ["r²SCAN+rVV10 finite-difference Γ-point phonons with their ground state (4 atoms, 450 k-points): 20 s on 16 vCPUs (AMD EPYC).", "r²SCAN DFPT permittivity and Born charges with their ground state (4 atoms, 450 k-points, 972-point k-mesh for the density and further k-points of its own for the field's response): 35 s on 16 vCPUs (AMD EPYC).", "Together these used 15 vCPU-minutes."]}}